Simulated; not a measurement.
{"formula": "PbS", "space_group": "Fm-3m", "property": "the electronic and static permittivities, Born charges and optical vibrations at Γ", "method": {"name": "the dielectric response, starting from the crystal as relaxed in PBE0", "program": "our DFT code", "run_in": "PBE0", "by_quantity": ["birefringence: PBE0, of the electrons alone, at long wavelengths; in size", "refractive index: PBE0, of the electrons alone, at long wavelengths"], "in_general": "Perturbation theory gives the electronic permittivity and, except in most magnets, the Born charges. Where it can't take the ground state's functional, another stands in. Harmonic vibrations give the ions' part. Against measurements, r²SCAN's electronic permittivity was typically 5% off (HSE06's 2%), at worst 31% high or 66% low, and the top frequency 3%. Across 120 crystals, r²SCAN's static permittivity was typically 4% off below 20, and 21% above. Our DFT code gives the electrons' response and force constants. A repeat uses VASP. Our own scripts take slopes where runs give only forces or Berry phases, impose symmetry and sum rules, find the modes, and apply Gonze and Lee's formulas.", "caveats": ["Our DFT code calculated the response to a field and the vibrations at Γ by perturbation theory in PBE0, for the relaxed crystal. The field's k-mesh was a little too coarse. So the response is corrected by two thirds of the change that r²SCAN shows from that mesh to a converged one, since HSE06's electronic permittivity changed by about that share in our tests."]}, "caution": "Some of these results are doubtful; see the notes after them.", "structure": {"cell": {"a": 5.966}, "sites": [["Pb", "4a", 0, 0, 0], ["S", "4b", 0.5, 0.5, 0.5]], "relaxed_in": "PBE0", "starting_structure": "a measured one from the Crystallography Open Database"}, "values": {"electronic_permittivity": 12.5, "static_permittivity": null, "refractive_index": 3.536, "birefringence": 0, "lowest_optical_vibration_at_Γ_in_cm⁻¹": 29, "highest_vibration_at_Γ_without_the_longitudinal_shift_in_cm⁻¹": 29, "highest_vibration_at_Γ_with_the_longitudinal_shift_in_cm⁻¹": 232}, "notes_on_the_results": {"notes": ["Our DFT code calculated the response to a field and the vibrations at Γ by perturbation theory in PBE0, for the relaxed crystal. The field's k-mesh was a little too coarse. So the response is corrected by two thirds of the change that r²SCAN shows from that mesh to a converged one, since HSE06's electronic permittivity changed by about that share in our tests. Uncorrected, its mean is 12.34.", "Electronic permittivity ε∞, with the ions held: 12.50. Well below the gap and above the vibrations, the mean gives a refractive index of 3.536.", "Born charges in e, as means over directions: Pb +4.45, S −4.45.", "The static permittivity is too unsure to count as a result. It rests on a polar vibration so soft, at 29 cm⁻¹, that a small error in the forces would change it by more than a fifth. As calculated, the static permittivity would be 808.", "Optical vibrations at Γ, without the longitudinal shift, in cm⁻¹: 29* (×3). Those marked * are infrared-active. With the field that a long polar wave brings, the highest frequency in any direction is 232 cm⁻¹."], "on_the_method": {"caveats": ["The static permittivity is too unsure to count as a result. It rests on a polar vibration so soft, at 29 cm⁻¹, that a small error in the forces would change it by more than a fifth."]}}, "run_times": {"this_calculation": ["Our DFT code, PBE0 DFPT Γ-point phonons with their ground state (2 atoms, 9×9×9 k-mesh): 89 s on 32 vCPUs (Intel Xeon).", "Our DFT code, PBE0 single point (2 atoms, 5×5×5 k-mesh): 5 s on 16 vCPUs (Intel Xeon).", "Our DFT code, PBE0 DFPT permittivity and Born charges with their ground state, 2 runs (2 atoms): 8 s (5×5×5 k-mesh) and 34 s (8×8×8 k-mesh) on 16 vCPUs (Intel Xeon).", "Our DFT code, r²SCAN DFPT permittivity and Born charges with their ground state, 2 runs (2 atoms): 7 s (8×8×8 k-mesh) and 31 s (9×9×9 k-mesh, 12×12×12 k-mesh for the field's response in a reduced basis, 16×16×16 k-mesh for the sum of the electric susceptibility) on 4 vCPUs (AMD EPYC).", "Together these used 63 vCPU-minutes."]}}